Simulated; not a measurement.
{"formula": "LaZn2Ga", "space_group": "Amm2", "property": "plasma frequency and Fermi velocity", "method": {"name": "r²SCAN", "program": "The DFT code and BoltzTraP2 26.3.1", "known_error": "In our tests on 28 metals, its plasma frequencies missed the measured ones by 13% in the median and were mostly too high, most of all in the magnets Fe and FeSn, at 1.7 and 2.6 times the measured."}, "notes": ["BoltzTraP2 interpolated the bands from 548 irreducible k-points. The sums over the Fermi surface are at 300 K, without spin–orbit coupling. The plasma frequency is Drude's, unscreened. All electrons are taken to have one mean free path λ, which isn't calculated. Correlations that make electrons heavier are left out."], "structure": {"cell": {"a": 6.622, "b": 4.664, "c": 10.549}, "sites": [["La", "2a", 0, 0, 0], ["La", "2b", 0.5, 0, 0.2118], ["Zn", "2a", 0, 0, 0.3048], ["Zn", "2b", 0.5, 0, 0.9053], ["Zn", "4c", 0.1879, 0, 0.7248], ["Ga", "4c", 0.3071, 0, 0.4931]], "relaxed_in": "r²SCAN", "starting_structure": "a calculated one from the Alexandria database"}, "values": {"plasma_frequency_eV": 2.57, "rms_fermi_velocity_1e5_m_per_s": 3.83, "resistivity_times_mean_free_path_1e-16_ohm_m2": 33.1, "lowest_plasma_frequency_eV": 2.45, "highest_plasma_frequency_eV": 2.69, "resistivity_times_mean_free_path_along_best_axis_1e-16_ohm_m2": 30.3, "resistivity_times_mean_free_path_along_worst_axis_1e-16_ohm_m2": 35.0}, "ground_state": {"method": "r²SCAN", "program": "dft", "energy_above_hull_meV_per_atom": 66, "magnetic_order": "none"}, "notes_on_the_results": {"notes": ["The plasma frequency is 2.69 eV along a, 2.58 along b and 2.45 along c, with a root mean square of 2.57. On their own k-mesh, these sums have 0.35 states per eV and atom at the Fermi level.", "The resistivity times λ is 30.3 × 10⁻¹⁶ Ω m² along a, 34.3 along b and 35.0 along c, with a harmonic mean of 33.1."]}, "run_times": {"this_property": ["r²SCAN single point with band energies (8 atoms, 300 k-points, bands at 90 k-points): 28 s on 4 vCPUs (AMD EPYC).", "r²SCAN single point with band energies, 4 runs (8 atoms, 300 k-points): from 16 s (bands at 240 k-points) to 23 s (bands at 548 k-points) on 16 vCPUs (AMD EPYC), summing to 82 s.", "BoltzTraP2, band interpolation and Boltzmann transport, 3 runs (8 atoms, 5 bands): from 5 s (90 irreducible k-points) to 7 s (548 irreducible k-points) on 4 vCPUs (AMD EPYC), summing to 18 s.", "Together these used 25 vCPU-minutes."]}}